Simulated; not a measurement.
{"formula": "Ca3Bi2O7", "space_group": "Cmc2_1", "property": "surface energy and work function", "of": {"face": "(1 1 0)", "termination": "O, with Ca (out of CaO) at 0.80 Å and O at 1.06 Å beneath it as cut"}, "method": {"name": "r²SCAN on a slab", "program": "dft", "known_error": "In our r²SCAN tests, work functions were 0.2 eV too low on average and up to 0.7 (37 faces of 16 crystals), and five elements' mean surface energies within 21% of measurement; compounds' are untested."}, "notes": ["The surface stress is rough: in our test on one face of a metal, it went from 0.8 to 1.9 N/m with the mesh and the thickness.", "The cut isn't flat, but goes round some atoms.", "The cut breaks 12.6 Ca–O (2.27 to 2.61 Å) and 6.3 Bi–O (2.23 Å) bonds per nm², for the two new faces together.", "The slab is bare and stoichiometric. A learned potential (PET-OMat) chose its cut and starting positions, from which r²SCAN relaxed it, with its middle held. A reconstruction may have been missed, and no other thickness was tried.", "The values leave out spin–orbit coupling."], "caution": "Some of these results are doubtful; see the notes after them.", "values": {"surface_energy_J_per_m2": 0.78, "work_function_eV": null, "tensile_surface_stress_averaged_over_directions_N_per_m": 1.1, "outer_atoms_move_out_from_slab_middle_A": {"O": -0.58}}, "structure": {"cell": {"a": 20.144, "b": 5.811, "c": 6.051}, "sites": [["Ca", "4a", 0, 0.2299, 0], ["Ca", "8b", 0.1958, 0.2394, 0.1231], ["Bi", "8b", 0.1039, 0.2548, 0.5566], ["O", "4a", 0, 0.3892, 0.6286], ["O", "8b", 0.0772, 0.0591, 0.2464], ["O", "8b", 0.135, 0.444, 0.8538], ["O", "8b", 0.2047, 0.1306, 0.4993]], "relaxed_in": "r²SCAN", "starting_structure": "a calculated one from the Materials Project", "slab": {"atoms": 48, "thickness_A": 11.2, "surface_cell": {"a": 6.05, "b": 10.48, "gamma": 90.0}}}, "ground_state": {"method": "r²SCAN", "program": "dft", "energy_above_hull_meV_per_atom": 64, "magnetic_order": "none"}, "notes_on_the_results": {"notes": ["The crystal has next to no gap, but the slab has one of 0.47 eV, and its Fermi level is taken at the middle of that. So its levels are unreliable, and aren't given as values.", "By its gap, even the slab's middle seems to have lost the crystal's carriers. So the surface energy and stress may depend on the slab's thickness, and needn't be a thick crystal's.", "Relaxing forms new Ca–O bonds of 2.35 Å in place of severed ones.", "Relaxed in a learned potential, the crystal itself gains a little by distorting, which may have lowered this surface energy by up to 0.07 J/m².", "The remaining notes are on the crystal's structure and ground state.", "By the formula's charges, its Bi has a partly filled s shell, so in the real crystal those ions may split into two valences and open a gap. In our tests BaBiO₃, SrBiO₃ and BiO₂ were metals with one Bi site, but had gaps in lower forms with two."]}, "run_times": {"this_property": ["The learned potential PET-OMat, first guess at the structure, which DFT may not use (24 atoms): 12 s on 4 vCPUs (Intel Xeon).", "The learned potential PET-OMat, screening and relaxations of candidate slabs, 4 runs (at most 112 atoms): from 2.4 min (1 face) to 12 min (14 faces) on 16 vCPUs (AMD EPYC), summing to 23 min.", "r²SCAN relaxation in a fixed cell, 4 runs (cell with vacuum): from 92 s (48 atoms, 21 k-points, 7 steps) to 4.4 min (96 atoms, 12 k-points, 15 steps) on 16 vCPUs (AMD EPYC), summing to 12 min.", "r²SCAN single point, 8 runs: from 78 s (24 atoms, 648 k-points) to 5.0 min (96 atoms, 25 k-points, cell with vacuum) on 16 vCPUs (AMD EPYC), summing to 20 min.", "r²SCAN single point with band energies, 2 runs (48 atoms, cell with vacuum): 1.8 min (54 k-points, bands at 14 k-points) and 3.2 min (50 k-points, bands at 22 k-points) on 16 vCPUs (AMD EPYC).", "Together these used 16 vCPU-hours.", "These runs were for 4 cuts of its faces together."]}}